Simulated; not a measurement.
{"material": "rutile TiO₂ with 1 Lu for Ti and 1 Ta for Ti in 8 formula units, in the lowest arrangement found, stress-free", "wanted": "its permittivity, soft modes and gap, as a capacitor's dielectric", "series": ["rutile TiO₂ with 1 M for Ti and 1 Ta for Ti in 8 formula units, in the lowest arrangement found, stress-free: M changes", "rutile TiO₂ with 1 Lu for Ti in 8 formula units, made neutral, in the lowest arrangement found, stress-free: what makes it neutral changes", "rutile TiO₂ with 1 Lu for Ti and 1 M for Ti in 8 formula units, in the lowest arrangement found, stress-free: M changes", "rutile TiO₂ with n times 1 Lu for Ti and 1 Ta for Ti, in the lowest arrangement found, stress-free: the share changes"], "method": "Plane-wave PAW DFT in VASP 6.6.1 (a patched build, r10 and r13), at 0 K and without spin, in a neutral periodic cell, Ti₆LuTaO₁₆. It has a cutoff of 600 eV, mostly the GW potentials, a correction for Pulay stress, and 16 k-points, moved a quarter of a step off Γ. The 4f shell of Lu is held in the core. The learned potential PET-MAD relaxed all 4 distinct arrangements of the added and missing atoms. It then searched for distortions from 37 shaken starts, and PBEsol relaxed its lowest 3 minima and went on from the lowest. As the cell repeats, its added Lu and Ta atoms form endless rows of sites under 4.7 Å apart. Each functional relaxed the atoms and the lattice itself, and went on downhill wherever a vibration at Γ was unstable, alone or with a strain, whose stiffness was taken from the learned potential. So only distortions with this cell's period were tried. Force constants are by central differences: along all 69 directions in PBEsol, and along the soft and polar ones (11 in r²SCAN+rVV10 and 13 in the LDA) in the others, with PBEsol's between the rest. Optical permittivities and Born charges are by perturbation theory, which VASP doesn't have for meta-GGAs. So each permittivity that is labelled r²SCAN+rVV10 has that functional's structure and forces, but PBEsol's optical part and Born charges on that structure. For fields of 1 MV/cm, the atoms are relaxed at fixed strain under the field's forces on their zero-field Born charges, with the symmetry that the field leaves. Gaps are on a finer mesh through Γ. A hybrid's is for the r²SCAN+rVV10 structure, as PBEsol's gap there plus the hybrid's change from it on a coarse mesh. The dielectric-dependent hybrid is PBE0 with its share of exact exchange set to 1 over PBEsol's mean optical permittivity there.", "definitions": "Permittivities are relative and at fixed strain, for one domain with classical ions at 0 K, and have no part from moving walls, hopping defects or carriers. a, b and c are the conventional axes of the ideal rutile structure, as this cell deforms them. Where it shears them, values along a, b and c are along the three perpendicular directions that lie nearest to them. A mean is a third of the trace. A numerical range is for every force constant being 0.1 eV/Å² stiffer or softer, and a permittivity is given as over a value where a direction that carries a dipole is too flat to resolve. The permittivity between two fields is the change in electric displacement over the change in field, each applied to the relaxed cell. An axis's soft mode is the lowest transverse vibration that gives at least a tenth of the ions' permittivity along it, or else the one that gives most. Where several give about a tenth, a slight change in the forces can change which that is. A negative frequency is an imaginary one. A polar distortion is one that allows a polarisation which the ions on their ideal sites wouldn't, and may be only a dopant's off-centring. Shifts are from the nearest ideal sites, less the anions' mean shift. Their polarisation has no part from the electrons, and includes that of the atoms that move around a dopant or vacancy, which isn't ferroelectricity. Space groups hold within 0.012 Å, and coordinations are Hoppe's effective ones. A cell's framework is the bonds of the cations on Ti's sites, up to 1.3 times each one's mean length. The cell counts as its phase while it keeps most of the ideal framework's bonds, gains few others, and keeps roughly its shape, so it may be tilted, distorted, or rebuilt around a dopant.", "known_errors": ["Against measurements, where the first method is judged by marks that were set beforehand. In these checks alone, a cell with any polar distortion counts as having a 1/ε of 0, since none of the measured crystals is ferroelectric.", "1/ε of rutile, anatase, SnO₂ and GeO₂ at room temperature, in r²SCAN+rVV10, PBEsol and the LDA: 7 values are off by a mean 27%, 31% and 21%, or with signs −23%, −31% and −19% (mark 20%). That misses.", "1/ε of rutile, titanates and BaZrO₃ under 50 K, in r²SCAN+rVV10, PBEsol and the LDA: 6 values are off by a mean 32%, 49% and 31%, or with signs −27%, −49% and −2.7% (mark 20%). That misses.", "1/ε between undoped oxides or their axes, in r²SCAN+rVV10, PBEsol and the LDA: 20 changes are off by 23%, 24% and 26% of their mean size (mark 50%); the sign is right in 20, 20 and 20 of 20 (mark 80%). That passes. Scored again afterwards, with each polar cell's own permittivity: 20 changes are off by 24%, 26% and 26% of their mean size; the sign is right in 20, 19 and 20 of 20.", "1/ε with doping or alloying, in rutile, perovskites and MgO, where Al in rutile has only a sign, in r²SCAN+rVV10, PBEsol and the LDA: 7 changes are off by 132%, 122% and 136% of their mean size (mark 50%); the sign is right in 8, 5 and 7 of 10 (mark 80%). That misses. Scored again afterwards, with each polar cell's own permittivity: 7 changes are off by 62%, 72% and 63% of their mean size; the sign is right in 8, 6 and 7 of 10.", "SrTiO₃'s permittivity between ±1 MV/cm at room temperature, from a fit that is probably extrapolated, and which of two directions in rutile a field lowers more, in r²SCAN+rVV10, PBEsol and the LDA: 1 value is off by 39%, 54% and 17%, or with signs 39%, 54% and 17% (mark 30%); the sign is right in 1, 1 and 1 of 1 (mark 100%). That misses.", "Undoped oxides' soft modes at room temperature, in r²SCAN+rVV10, PBEsol and the LDA: 11 values are off by a mean 17%, 27% and 15%, or with signs −14%, −27% and −9% (mark 15%). That misses.", "Undoped oxides' lattice constants at room temperature, in r²SCAN+rVV10, PBEsol and the LDA: 12 values are off by a mean 0.2%, 0.3% and 1.2%, or with signs −0.2%, −0.3% and −1.2% (mark 0.5%). That passes.", "Undoped oxides' optical permittivity, which for the first method is PBEsol's on its structure, in r²SCAN+rVV10, PBEsol and the LDA: 7 values are off by a mean 15%, 16% and 15%, or with signs 15%, 16% and 15% (mark 10%). That misses.", "Undoped oxides' gaps, mostly optical ones, in HSE06, the dielectric-dependent hybrid, r²SCAN+rVV10, PBEsol and the LDA: 18 values are off by a mean 8%, 6%, 29%, 42% and 40%, or with signs −2.6%, 3.0%, −29%, −42% and −40% (mark 10%); 11 changes are off by 38%, 20%, 38%, 48% and 43% of their mean size (mark 50%); the sign is right in 10, 11, 10, 9 and 10 of 11 (mark 80%). That passes.", "Undoped rutile TiO₂ is much too soft here. Its permittivity in r²SCAN+rVV10 is about 270 along a and 440 along c, against a measured 90 and 167 at room temperature, and 115 and 251 at 4 K (Samara and Peercy). So it probably turns polar too readily with strain or dopants. In PBEsol even the stress-free crystal distorts, by its vibration at (½, ½, ¼), which the real one doesn't.", "A ferroelectric cell's permittivity is that of one frozen domain. So a dopant or strain that makes it more polar can lower it here, and yet raise it at room temperature, by bringing the Curie point nearer. No such permittivity has a check against measurements.", "A finer k-mesh moved a soft mode's force constant by up to 0.1 eV/Å² in rutile, anatase and SrTiO₃, which is about 3% of a permittivity of 100, and 30% of one of 1,000. Equivalent axes can differ by as much. Four cases were repeated whole on finer meshes, which moved their gaps by under 1%.", "In the first 63 repeats in Quantum ESPRESSO, with other potentials, PBEsol's 1/ε differed by a median 3%. Soft crystals differed more: KTaO₃'s permittivity was about 330 here and 2,500 there, and BaO's 109 and 75.", "A doped cell is one arrangement, and not an average over them. So the arrangement, and the cell's shape, can decide the sign of a change, and of a trend with the share.", "The learned potential slightly favours polar forms. Of the first 135 cells that were searched again from another seed, two ended lower, by 1 and 4 meV per formula unit. "], "doubts": ["Some of these results are doubtful; see the notes after them."], "principal_static_permittivities": {"LDA": [103, 110, 185]}, "its_share_of_the_ions'_permittivity": {"LDA": [0.16, 0.16, 0.33]}, "gap_eV": {"LDA": 2.0, "HSE06": 3.59, "dielectric-dependent hybrid": 3.38}, "dielectric-dependent_hybrid's_share_of_exact_exchange": 0.149, "space_group": {"r²SCAN+rVV10": "Cm, with a polar distortion", "PBEsol": "Cm, with a polar distortion", "LDA": "Cm, with a polar distortion"}, "a_b_c_A": {"LDA": [4.628, 4.628, 2.989]}, "angles_deg": {"LDA": [90.1, 89.9, 91.1]}, "volume_per_formula_unit_A3": {"LDA": 32.0}, "polarisation_of_the_ions'_shifts_by_formal_charges_uC_per_cm2": {"LDA": 3.1}, "notes_on_the_results": {"doubts": ["In r²SCAN+rVV10 and PBEsol a vibration that carries a dipole is so soft that the static permittivity along b (the most polarisable axis in PBEsol) is uncertain by more than 20%.", "The functionals differ more than twofold on the static permittivity along b (the most polarisable axis in PBEsol).", "In r²SCAN+rVV10, PBEsol and the LDA the cell is polar, so its permittivity may be a frozen ferroelectric's, and far from that at room temperature.", "In PBEsol a vibration is so flat that the space group, and the directions of any tilts or polarisation, aren't settled."]}, "run_times": ["a search with the learned potential PET-MAD, 3 runs (24 atoms): 74 to 244 s each on 16 vCPUs (AMD EPYC).", "PBEsol relaxation in VASP, 15 runs (24 atoms): 56 to 1,128 s each on 16 vCPUs (AMD EPYC, Intel Xeon).", "PBEsol forces on displaced atoms in VASP, 11 runs (24 atoms): 677 to 1,290 s each on 16 vCPUs (AMD EPYC, Intel Xeon).", "r²SCAN+rVV10 relaxation in VASP, 4 runs (24 atoms): 377 to 1,239 s each on 16 vCPUs (AMD EPYC, Intel Xeon).", "PBEsol permittivity and Born charges by perturbation theory in VASP, 3 runs (24 atoms): 930 to 1,801 s each on 16 vCPUs (AMD EPYC).", "r²SCAN+rVV10 forces on displaced atoms in VASP, 7 runs (24 atoms): 780 to 1,149 s each on 16 vCPUs (AMD EPYC, Intel Xeon).", "LDA relaxation in VASP, 5 runs (24 atoms): 430 to 560 s each on 16 vCPUs (AMD EPYC).", "LDA forces on displaced atoms in VASP, 6 runs (24 atoms): 336 to 831 s each on 16 vCPUs (AMD EPYC, Intel Xeon).", "r²SCAN+rVV10 relaxation under constant forces in VASP, 6 runs (24 atoms): 1,129 to 1,943 s each on 16 vCPUs (AMD EPYC, Intel Xeon).", "r²SCAN+rVV10 levels on a fine mesh in VASP (24 atoms): 492 s on 16 vCPUs (AMD EPYC).", "PBEsol relaxation under constant forces in VASP, 2 runs (24 atoms): 437 to 807 s each on 16 vCPUs (AMD EPYC).", "PBEsol levels on a fine mesh in VASP, 4 runs (24 atoms): 386 to 537 s each on 16 vCPUs (AMD EPYC).", "LDA permittivity and Born charges by perturbation theory in VASP (24 atoms): 1,565 s on 16 vCPUs (AMD EPYC).", "LDA relaxation under constant forces in VASP, 2 runs (24 atoms): 502 to 862 s each on 16 vCPUs (AMD EPYC).", "LDA levels on a fine mesh in VASP (24 atoms): 286 s on 16 vCPUs (Intel Xeon).", "HSE06 single point in VASP, 3 runs (24 atoms): 1,632 to 2,636 s each on 32 vCPUs (AMD EPYC).", "dielectric-dependent hybrid single point in VASP (24 atoms): 843 s on 32 vCPUs (AMD EPYC).", "a search with the learned potential PET-MAD (24 atoms): 93 s on 32 vCPUs (AMD EPYC)."]}